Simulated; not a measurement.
{"formula": "Gd2PdSi3", "space_group": "P6/mmm", "property": "electric field gradients and quadrupole couplings", "method": {"name": "r²SCAN", "program": "our DFT code", "known_error": "In our tests on 74 crystals, none a known magnet or with a U, 83 quadrupole couplings lay typically 10% from the measured ones, but small ones can be far off, and in four salts with nearly degenerate d orbitals Fe's Mössbauer splittings were mostly 1.6 to 3 times too large."}, "notes": ["The gradients are for atoms at rest. Vzz is the tensor's principal value of largest size. A coupling is the size of eQVzz/h, for the isotope's tabulated quadrupole moment Q (Stone, IAEA, INDC(NDS)-0833, 2021). A site's number counts its element's sites in the structure's order.", "Spin–orbit coupling is left out, which can move the gradients at and beside Gd. In our tests it moved some heavy elements' by next to nothing, and Bi's in Bi₂Se₃ by over half.", "The gradient at Pd is what is left of large parts that cancel. In our repeats of gradients over 0.3 × 10²¹ V/m² that passed our other checks, our DFT code's and VASP's sizes differed by over a quarter at 3 of 36 sites of Pd and 12 of 55 of Pt.", "The gradient at Gd1 and Gd2 is less sure than the known error says: in our tests on three metals, Gd's was 0.4 to 1.6 times the measured one.", "The gradients are those of the magnetic state, whose order, uneven filling of the orbitals or slight distortion can give a site a gradient or an asymmetry that the structure's symmetry forbids. Where it makes a site's atoms differ, the largest is given. An NQR line leaves out the hyperfine field of that order, which would split it.", "The remaining notes are on the crystal's structure and ground state.", "r²SCAN can choose the wrong magnetic order in a metal."], "caution": "Some of these results are doubtful; see the notes after them.", "structure": {"cell": {"a": 8.158, "c": 4.132}, "sites": [["Gd", "1a", 0, 0, 0], ["Gd", "3f", 0.5, 0, 0], ["Pd", "2d", "1/3", "2/3", 0.5], ["Si", "6m", 0.1659, 0.3318, 0.5]], "relaxed_in": "r²SCAN", "starting_structure": "a calculated one, made by putting other elements into a structure from the Materials Project or the Crystallography Open Database and relaxing it with the learned potential PET-OMat"}, "values": {"sites": {"Gd1": {"Vzz_1e21_V_per_m2": 2.28, "asymmetry": 0.0, "Vzz_axis": "along c", "isotope": "155Gd", "quadrupole_coupling_size_MHz": 69.9, "highest_NQR_line_MHz": 35.0}, "Gd2": {"Vzz_1e21_V_per_m2": 7.38, "asymmetry": 0.31, "Vzz_axis": "at right angles to c", "isotope": "155Gd", "quadrupole_coupling_size_MHz": 227, "highest_NQR_line_MHz": 115}, "Pd": {"Vzz_1e21_V_per_m2": 7.82, "asymmetry": 0.0, "isotope": "105Pd", "quadrupole_coupling_size_MHz": 125, "highest_NQR_line_MHz": 37.4}, "Si": {"Vzz_1e21_V_per_m2": 1.59, "asymmetry": 0.58}}}, "ground_state": {"method": "r²SCAN", "program": "our DFT code", "energy_above_hull_meV_per_atom": 0, "magnetic_order": "ferrimagnetic", "kind_of_order_is_decided_in_this_method": false}, "notes_on_the_results": {"notes": ["At Pd and Si, a coarser mesh of k-points may change the gradient by up to a quarter, or by 0.04 × 10²¹ V/m² where it is small.", "The remaining notes are on the crystal's structure and ground state.", "Learned potentials relaxed some other structures of this formula and put them higher, and DFT didn't calculate them, so one may still be lower.", "The magnetic order is undecided, since the lowest states are too close to rank with confidence."]}, "run_times": {"this_property": ["Our DFT code, r²SCAN single point with electric field gradients, 2 runs (12 atoms, spin-polarised): 53 s (432 k-points) and 2.1 min (1,024 k-points) on 16 vCPUs (Intel Xeon)."]}}